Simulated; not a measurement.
{"formula": "Sn4OF6", "space_group": "P2_12_12_1", "property": "infrared spectrum", "method": {"name": "r²SCAN, from the harmonic vibrations at Γ and the Born charges", "program": "dft", "known_error": "In our tests of r²SCAN on 200 measured infrared and Raman lines of 41 crystals, half of the frequencies were within 1.6% and nine in ten within 7%, soft ones worst, but no intensity was compared with a measurement."}, "notes": ["By symmetry, the optical modes are 33A, seen in Raman spectra alone; and 32B1 + 32B2 + 32B3, seen in both Raman and infrared spectra.", "Only a few kinds of bond are examined in naming a mode's motion, so it may also stretch others.", "The lines are at their harmonic, transverse frequencies. Stability away from Γ wasn't calculated. Intensities are areas, averaged over directions and for a mole of the formula as it's written. A relative one has the largest as 100, and is null where symmetry forbids the line. Brackets give the direction of the field that is absorbed. Only the main shares of the kinetic energy are given.", "The values leave out spin–orbit coupling.", "The remaining notes are on the crystal's structure and ground state.", "The gap of a halide in r²SCAN is typically 25 to 35% too narrow, by our tests."], "caution": "Some of these results are doubtful; see the notes after them.", "values": {"infrared_active_lines": 96, "strongest_line_cm-1": 344, "its_intensity_km_per_mol": 409, "total_intensity_km_per_mol": 4928, "highest_polar_longitudinal_frequency_cm-1": 625, "lines": [{"frequency_cm-1": 22, "symmetry": "B2 (∥ b)", "relative_intensity": 0, "raman_active": true, "kinetic_energy": "Sn 80%, F 18%"}, {"frequency_cm-1": 23, "symmetry": "A", "relative_intensity": null, "raman_active": true, "kinetic_energy": "Sn 80%, F 18%"}, {"frequency_cm-1": 23, "symmetry": "B1 (∥ c)", "relative_intensity": 0, "raman_active": true, "kinetic_energy": "Sn 80%, F 19%"}, {"frequency_cm-1": 23, "symmetry": "B3 (∥ a)", "relative_intensity": 0, "raman_active": true, "kinetic_energy": "Sn 82%, F 17%"}, {"frequency_cm-1": 28, "symmetry": "A", "relative_intensity": null, "raman_active": true, "kinetic_energy": "Sn 84%"}, {"frequency_cm-1": 31, "symmetry": "B2 (∥ b)", "relative_intensity": 0, "raman_active": true, "kinetic_energy": "Sn 81%, F 18%"}, {"frequency_cm-1": 34, "symmetry": "A", "relative_intensity": null, "raman_active": true, "kinetic_energy": "Sn 79%, F 20%"}, {"frequency_cm-1": 35, "symmetry": "B1 (∥ c)", "relative_intensity": 0, "raman_active": true, "kinetic_energy": "Sn 75%, F 24%"}, {"frequency_cm-1": 40, "symmetry": "B3 (∥ a)", "relative_intensity": 0, "raman_active": true, "kinetic_energy": "Sn 73%, F 25%"}, {"frequency_cm-1": 42, "symmetry": "A", "relative_intensity": null, "raman_active": true, "kinetic_energy": "Sn 63%, F 34%"}, {"frequency_cm-1": 47, "symmetry": "B1 (∥ c)", "relative_intensity": 0, "raman_active": true, "kinetic_energy": "Sn 81%, F 16%"}, {"frequency_cm-1": 49, "symmetry": "B2 (∥ b)", "relative_intensity": 1, "raman_active": true, "kinetic_energy": "Sn 74%, F 25%"}, {"frequency_cm-1": 50, "symmetry": "B1 (∥ c)", "relative_intensity": 0, "raman_active": true, "kinetic_energy": "Sn 64%, F 36%"}, {"frequency_cm-1": 55, "symmetry": "B3 (∥ a)", "relative_intensity": 1, "raman_active": true, "kinetic_energy": "Sn 61%, F 38%"}, {"frequency_cm-1": 57, "symmetry": "B2 (∥ b)", "relative_intensity": 0, "raman_active": true, "kinetic_energy": "Sn 85%"}, {"frequency_cm-1": 57, "symmetry": "B3 (∥ a)", "relative_intensity": 1, "raman_active": true, "kinetic_energy": "Sn 74%, F 25%"}, {"frequency_cm-1": 58, "symmetry": "A", "relative_intensity": null, "raman_active": true, "kinetic_energy": "Sn 73%, F 26%"}, {"frequency_cm-1": 66, "symmetry": "B2 (∥ b)", "relative_intensity": 0, "raman_active": true, "kinetic_energy": "F 74%, Sn 25%"}, {"frequency_cm-1": 70, "symmetry": "B1 (∥ c)", "relative_intensity": 16, "raman_active": true, "kinetic_energy": "Sn 67%, F 32%"}, {"frequency_cm-1": 71, "symmetry": "A", "relative_intensity": null, "raman_active": true, "kinetic_energy": "Sn 60%, F 37%"}, {"frequency_cm-1": 72, "symmetry": "B1 (∥ c)", "relative_intensity": 9, "raman_active": true, "kinetic_energy": "F 50%, Sn 45%"}, {"frequency_cm-1": 76, "symmetry": "B3 (∥ a)", "relative_intensity": 0, "raman_active": true, "kinetic_energy": "Sn 60%, F 37%"}, {"frequency_cm-1": 77, "symmetry": "B2 (∥ b)", "relative_intensity": 1, "raman_active": true, "kinetic_energy": "Sn 67%, F 33%"}, {"frequency_cm-1": 78, "symmetry": "B3 (∥ a)", "relative_intensity": 1, "raman_active": true, "kinetic_energy": "Sn 51%, F 45%"}, {"frequency_cm-1": 79, "symmetry": "A", "relative_intensity": null, "raman_active": true, "kinetic_energy": "Sn 63%, F 35%"}, {"frequency_cm-1": 80, "symmetry": "B2 (∥ b)", "relative_intensity": 0, "raman_active": true, "kinetic_energy": "Sn 64%, F 31%"}, {"frequency_cm-1": 82, "symmetry": "B3 (∥ a)", "relative_intensity": 6, "raman_active": true, "kinetic_energy": "Sn 71%, F 28%"}, {"frequency_cm-1": 86, "symmetry": "B1 (∥ c)", "relative_intensity": 3, "raman_active": true, "kinetic_energy": "Sn 81%, F 19%"}, {"frequency_cm-1": 87, "symmetry": "B3 (∥ a)", "relative_intensity": 0, "raman_active": true, "kinetic_energy": "Sn 51%, F 49%"}, {"frequency_cm-1": 88, "symmetry": "A", "relative_intensity": null, "raman_active": true, "kinetic_energy": "F 59%, Sn 40%"}, {"frequency_cm-1": 92, "symmetry": "B1 (∥ c)", "relative_intensity": 4, "raman_active": true, "kinetic_energy": "Sn 61%, F 37%"}, {"frequency_cm-1": 95, "symmetry": "B2 (∥ b)", "relative_intensity": 0, "raman_active": true, "kinetic_energy": "Sn 54%, F 43%"}, {"frequency_cm-1": 95, "symmetry": "A", "relative_intensity": null, "raman_active": true, "kinetic_energy": "F 52%, Sn 45%"}, {"frequency_cm-1": 97, "symmetry": "B1 (∥ c)", "relative_intensity": 2, "raman_active": true, "kinetic_energy": "F 48%, Sn 41%"}, {"frequency_cm-1": 97, "symmetry": "A", "relative_intensity": null, "raman_active": true, "kinetic_energy": "F 69%, Sn 31%"}, {"frequency_cm-1": 100, "symmetry": "B2 (∥ b)", "relative_intensity": 6, "raman_active": true, "kinetic_energy": "Sn 81%, F 16%"}, {"frequency_cm-1": 102, "symmetry": "B3 (∥ a)", "relative_intensity": 0, "raman_active": true, "kinetic_energy": "F 48%, Sn 45%"}, {"frequency_cm-1": 102, "symmetry": "A", "relative_intensity": null, "raman_active": true, "kinetic_energy": "Sn 72%, F 22%"}, {"frequency_cm-1": 103, "symmetry": "B2 (∥ b)", "relative_intensity": 1, "raman_active": true, "kinetic_energy": "Sn 68%, F 28%"}, {"frequency_cm-1": 104, "symmetry": "B3 (∥ a)", "relative_intensity": 2, "raman_active": true, "kinetic_energy": "F 63%, Sn 37%"}, {"frequency_cm-1": 104, "symmetry": "B1 (∥ c)", "relative_intensity": 5, "raman_active": true, "kinetic_energy": "Sn 80%, F 20%"}, {"frequency_cm-1": 112, "symmetry": "B1 (∥ c)", "relative_intensity": 1, "raman_active": true, "kinetic_energy": "F 60%, Sn 40%"}, {"frequency_cm-1": 112, "symmetry": "B2 (∥ b)", "relative_intensity": 11, "raman_active": true, "kinetic_energy": "F 58%, Sn 42%"}, {"frequency_cm-1": 115, "symmetry": "A", "relative_intensity": null, "raman_active": true, "kinetic_energy": "F 55%, Sn 45%"}, {"frequency_cm-1": 126, "symmetry": "B3 (∥ a)", "relative_intensity": 5, "raman_active": true, "kinetic_energy": "F 62%, Sn 36%"}, {"frequency_cm-1": 132, "symmetry": "B2 (∥ b)", "relative_intensity": 1, "raman_active": true, "kinetic_energy": "F 62%, Sn 36%"}, {"frequency_cm-1": 133, "symmetry": "A", "relative_intensity": null, "raman_active": true, "kinetic_energy": "F 47%, Sn 39%"}, {"frequency_cm-1": 133, "symmetry": "B3 (∥ a)", "relative_intensity": 2, "raman_active": true, "kinetic_energy": "F 47%, Sn 46%"}, {"frequency_cm-1": 135, "symmetry": "B1 (∥ c)", "relative_intensity": 2, "raman_active": true, "kinetic_energy": "F 61%, Sn 39%"}, {"frequency_cm-1": 138, "symmetry": "A", "relative_intensity": null, "raman_active": true, "kinetic_energy": "Sn 59%, F 41%"}, {"frequency_cm-1": 140, "symmetry": "B3 (∥ a)", "relative_intensity": 2, "raman_active": true, "kinetic_energy": "Sn 51%, F 46%"}, {"frequency_cm-1": 142, "symmetry": "B2 (∥ b)", "relative_intensity": 2, "raman_active": true, "kinetic_energy": "Sn 54%, F 43%"}, {"frequency_cm-1": 144, "symmetry": "B1 (∥ c)", "relative_intensity": 0, "raman_active": true, "kinetic_energy": "Sn 54%, F 43%"}, {"frequency_cm-1": 145, "symmetry": "A", "relative_intensity": null, "raman_active": true, "kinetic_energy": "F 65%, Sn 35%"}, {"frequency_cm-1": 147, "symmetry": "B3 (∥ a)", "relative_intensity": 10, "raman_active": true, "kinetic_energy": "Sn 53%, F 44%"}, {"frequency_cm-1": 159, "symmetry": "A", "relative_intensity": null, "raman_active": true, "kinetic_energy": "F 56%, Sn 43%"}, {"frequency_cm-1": 160, "symmetry": "B2 (∥ b)", "relative_intensity": 2, "raman_active": true, "kinetic_energy": "F 72%, Sn 26%"}, {"frequency_cm-1": 161, "symmetry": "B3 (∥ a)", "relative_intensity": 16, "raman_active": true, "kinetic_energy": "F 59%, Sn 41%"}, {"frequency_cm-1": 162, "symmetry": "B1 (∥ c)", "relative_intensity": 40, "raman_active": true, "kinetic_energy": "F 62%, Sn 37%"}, {"frequency_cm-1": 164, "symmetry": "B2 (∥ b)", "relative_intensity": 0, "raman_active": true, "kinetic_energy": "F 57%, Sn 36%"}, {"frequency_cm-1": 167, "symmetry": "B1 (∥ c)", "relative_intensity": 2, "raman_active": true, "kinetic_energy": "F 61%, Sn 34%"}, {"frequency_cm-1": 168, "symmetry": "A", "relative_intensity": null, "raman_active": true, "kinetic_energy": "F 75%, Sn 24%", "motion": "stretches Sn–F"}, {"frequency_cm-1": 180, "symmetry": "B2 (∥ b)", "relative_intensity": 12, "raman_active": true, "kinetic_energy": "F 78%, Sn 21%"}, {"frequency_cm-1": 183, "symmetry": "B1 (∥ c)", "relative_intensity": 12, "raman_active": true, "kinetic_energy": "F 76%, Sn 21%"}, {"frequency_cm-1": 185, "symmetry": "B3 (∥ a)", "relative_intensity": 34, "raman_active": true, "kinetic_energy": "F 67%, Sn 33%"}, {"frequency_cm-1": 185, "symmetry": "A", "relative_intensity": null, "raman_active": true, "kinetic_energy": "F 73%, Sn 25%"}, {"frequency_cm-1": 189, "symmetry": "B3 (∥ a)", "relative_intensity": 1, "raman_active": true, "kinetic_energy": "F 76%, Sn 23%"}, {"frequency_cm-1": 194, "symmetry": "B2 (∥ b)", "relative_intensity": 16, "raman_active": true, "kinetic_energy": "F 76%, Sn 24%"}, {"frequency_cm-1": 195, "symmetry": "B1 (∥ c)", "relative_intensity": 9, "raman_active": true, "kinetic_energy": "F 74%, Sn 18%"}, {"frequency_cm-1": 198, "symmetry": "B3 (∥ a)", "relative_intensity": 5, "raman_active": true, "kinetic_energy": "F 83%, Sn 16%"}, {"frequency_cm-1": 201, "symmetry": "A", "relative_intensity": null, "raman_active": true, "kinetic_energy": "F 79%, Sn 20%"}, {"frequency_cm-1": 203, "symmetry": "A", "relative_intensity": null, "raman_active": true, "kinetic_energy": "F 85%"}, {"frequency_cm-1": 204, "symmetry": "B1 (∥ c)", "relative_intensity": 21, "raman_active": true, "kinetic_energy": "F 84%, Sn 15%"}, {"frequency_cm-1": 211, "symmetry": "B3 (∥ a)", "relative_intensity": 0, "raman_active": true, "kinetic_energy": "F 82%"}, {"frequency_cm-1": 215, "symmetry": "B2 (∥ b)", "relative_intensity": 2, "raman_active": true, "kinetic_energy": "F 81%, Sn 18%"}, {"frequency_cm-1": 222, "symmetry": "B2 (∥ b)", "relative_intensity": 11, "raman_active": true, "kinetic_energy": "F 58%, Sn 42%"}, {"frequency_cm-1": 222, "symmetry": "B3 (∥ a)", "relative_intensity": 13, "raman_active": true, "kinetic_energy": "F 69%, Sn 29%"}, {"frequency_cm-1": 223, "symmetry": "B1 (∥ c)", "relative_intensity": 43, "raman_active": true, "kinetic_energy": "F 80%, Sn 18%"}, {"frequency_cm-1": 223, "symmetry": "A", "relative_intensity": null, "raman_active": true, "kinetic_energy": "F 58%, Sn 40%"}, {"frequency_cm-1": 228, "symmetry": "A", "relative_intensity": null, "raman_active": true, "kinetic_energy": "F 85%"}, {"frequency_cm-1": 229, "symmetry": "B2 (∥ b)", "relative_intensity": 7, "raman_active": true, "kinetic_energy": "F 85%"}, {"frequency_cm-1": 230, "symmetry": "B3 (∥ a)", "relative_intensity": 0, "raman_active": true, "kinetic_energy": "F 62%, Sn 37%"}, {"frequency_cm-1": 230, "symmetry": "B1 (∥ c)", "relative_intensity": 0, "raman_active": true, "kinetic_energy": "Sn 50%, F 49%"}, {"frequency_cm-1": 234, "symmetry": "B3 (∥ a)", "relative_intensity": 4, "raman_active": true, "kinetic_energy": "F 57%, Sn 43%"}, {"frequency_cm-1": 235, "symmetry": "A", "relative_intensity": null, "raman_active": true, "kinetic_energy": "Sn 55%, F 45%"}, {"frequency_cm-1": 241, "symmetry": "B2 (∥ b)", "relative_intensity": 0, "raman_active": true, "kinetic_energy": "F 74%, Sn 24%"}, {"frequency_cm-1": 242, "symmetry": "B1 (∥ c)", "relative_intensity": 3, "raman_active": true, "kinetic_energy": "F 87%"}, {"frequency_cm-1": 245, "symmetry": "B1 (∥ c)", "relative_intensity": 14, "raman_active": true, "kinetic_energy": "F 74%, Sn 25%"}, {"frequency_cm-1": 247, "symmetry": "A", "relative_intensity": null, "raman_active": true, "kinetic_energy": "F 82%, Sn 18%"}, {"frequency_cm-1": 249, "symmetry": "B3 (∥ a)", "relative_intensity": 25, "raman_active": true, "kinetic_energy": "F 79%, Sn 21%"}, {"frequency_cm-1": 249, "symmetry": "B2 (∥ b)", "relative_intensity": 0, "raman_active": true, "kinetic_energy": "F 80%, Sn 19%"}, {"frequency_cm-1": 251, "symmetry": "B1 (∥ c)", "relative_intensity": 0, "raman_active": true, "kinetic_energy": "F 90%"}, {"frequency_cm-1": 262, "symmetry": "B2 (∥ b)", "relative_intensity": 0, "raman_active": true, "kinetic_energy": "F 88%"}, {"frequency_cm-1": 279, "symmetry": "B2 (∥ b)", "relative_intensity": 36, "raman_active": true, "kinetic_energy": "O 58%, F 32%"}, {"frequency_cm-1": 280, "symmetry": "A", "relative_intensity": null, "raman_active": true, "kinetic_energy": "O 59%, F 31%"}, {"frequency_cm-1": 291, "symmetry": "B3 (∥ a)", "relative_intensity": 0, "raman_active": true, "kinetic_energy": "O 56%, F 36%"}, {"frequency_cm-1": 292, "symmetry": "B1 (∥ c)", "relative_intensity": 0, "raman_active": true, "kinetic_energy": "O 53%, F 40%"}, {"frequency_cm-1": 322, "symmetry": "A", "relative_intensity": null, "raman_active": true, "kinetic_energy": "F 88%", "motion": "stretches Sn–F"}, {"frequency_cm-1": 324, "symmetry": "B3 (∥ a)", "relative_intensity": 89, "raman_active": true, "kinetic_energy": "F 86%", "motion": "stretches Sn–F"}, {"frequency_cm-1": 336, "symmetry": "A", "relative_intensity": null, "raman_active": true, "kinetic_energy": "F 86%", "motion": "stretches Sn–F"}, {"frequency_cm-1": 339, "symmetry": "B1 (∥ c)", "relative_intensity": 39, "raman_active": true, "kinetic_energy": "F 90%", "motion": "stretches Sn–F"}, {"frequency_cm-1": 339, "symmetry": "B2 (∥ b)", "relative_intensity": 0, "raman_active": true, "kinetic_energy": "F 89%", "motion": "stretches Sn–F"}, {"frequency_cm-1": 344, "symmetry": "B1 (∥ c)", "relative_intensity": 25, "raman_active": true, "kinetic_energy": "F 90%", "motion": "stretches Sn–F"}, {"frequency_cm-1": 344, "symmetry": "B2 (∥ b)", "relative_intensity": 100, "raman_active": true, "kinetic_energy": "F 88%", "motion": "stretches Sn–F"}, {"frequency_cm-1": 354, "symmetry": "B3 (∥ a)", "relative_intensity": 0, "raman_active": true, "kinetic_energy": "F 91%", "motion": "stretches Sn–F"}, {"frequency_cm-1": 360, "symmetry": "B3 (∥ a)", "relative_intensity": 90, "raman_active": true, "kinetic_energy": "F 88%", "motion": "stretches Sn–F"}, {"frequency_cm-1": 361, "symmetry": "A", "relative_intensity": null, "raman_active": true, "kinetic_energy": "F 89%", "motion": "stretches Sn–F"}, {"frequency_cm-1": 366, "symmetry": "B2 (∥ b)", "relative_intensity": 12, "raman_active": true, "kinetic_energy": "F 87%", "motion": "stretches Sn–F"}, {"frequency_cm-1": 368, "symmetry": "B1 (∥ c)", "relative_intensity": 20, "raman_active": true, "kinetic_energy": "F 86%", "motion": "stretches Sn–F"}, {"frequency_cm-1": 369, "symmetry": "A", "relative_intensity": null, "raman_active": true, "kinetic_energy": "F 87%", "motion": "stretches Sn–F"}, {"frequency_cm-1": 372, "symmetry": "B3 (∥ a)", "relative_intensity": 14, "raman_active": true, "kinetic_energy": "F 92%", "motion": "stretches Sn–F"}, {"frequency_cm-1": 384, "symmetry": "B3 (∥ a)", "relative_intensity": 7, "raman_active": true, "kinetic_energy": "F 88%", "motion": "stretches Sn–F"}, {"frequency_cm-1": 385, "symmetry": "B1 (∥ c)", "relative_intensity": 51, "raman_active": true, "kinetic_energy": "F 85%", "motion": "stretches Sn–F"}, {"frequency_cm-1": 391, "symmetry": "A", "relative_intensity": null, "raman_active": true, "kinetic_energy": "F 89%", "motion": "stretches Sn–F"}, {"frequency_cm-1": 404, "symmetry": "B2 (∥ b)", "relative_intensity": 26, "raman_active": true, "kinetic_energy": "F 83%", "motion": "stretches Sn–F"}, {"frequency_cm-1": 408, "symmetry": "B1 (∥ c)", "relative_intensity": 0, "raman_active": true, "kinetic_energy": "F 86%", "motion": "stretches Sn–F"}, {"frequency_cm-1": 409, "symmetry": "B2 (∥ b)", "relative_intensity": 14, "raman_active": true, "kinetic_energy": "F 88%", "motion": "stretches Sn–F"}, {"frequency_cm-1": 414, "symmetry": "A", "relative_intensity": null, "raman_active": true, "kinetic_energy": "F 88%", "motion": "stretches Sn–F"}, {"frequency_cm-1": 442, "symmetry": "B3 (∥ a)", "relative_intensity": 33, "raman_active": true, "kinetic_energy": "F 81%", "motion": "stretches Sn–F"}, {"frequency_cm-1": 452, "symmetry": "B2 (∥ b)", "relative_intensity": 53, "raman_active": true, "kinetic_energy": "F 86%", "motion": "stretches Sn–F"}, {"frequency_cm-1": 458, "symmetry": "B1 (∥ c)", "relative_intensity": 6, "raman_active": true, "kinetic_energy": "F 79%", "motion": "stretches Sn–F"}, {"frequency_cm-1": 557, "symmetry": "A", "relative_intensity": null, "raman_active": true, "kinetic_energy": "O 91%", "motion": "stretches Sn–O"}, {"frequency_cm-1": 560, "symmetry": "B3 (∥ a)", "relative_intensity": 0, "raman_active": true, "kinetic_energy": "O 92%", "motion": "stretches Sn–O"}, {"frequency_cm-1": 575, "symmetry": "B2 (∥ b)", "relative_intensity": 82, "raman_active": true, "kinetic_energy": "O 89%", "motion": "stretches Sn–O"}, {"frequency_cm-1": 576, "symmetry": "B1 (∥ c)", "relative_intensity": 84, "raman_active": true, "kinetic_energy": "O 79%", "motion": "stretches Sn–O"}, {"frequency_cm-1": 587, "symmetry": "A", "relative_intensity": null, "raman_active": true, "kinetic_energy": "O 89%", "motion": "stretches Sn–O"}, {"frequency_cm-1": 607, "symmetry": "B2 (∥ b)", "relative_intensity": 0, "raman_active": true, "kinetic_energy": "O 79%", "motion": "stretches Sn–O"}, {"frequency_cm-1": 611, "symmetry": "B1 (∥ c)", "relative_intensity": 5, "raman_active": true, "kinetic_energy": "O 83%", "motion": "stretches Sn–O"}, {"frequency_cm-1": 617, "symmetry": "B3 (∥ a)", "relative_intensity": 23, "raman_active": true, "kinetic_energy": "O 82%", "motion": "stretches Sn–O"}]}, "structure": {"cell": {"a": 4.944, "b": 10.813, "c": 16.081}, "sites": [["Sn", "4a", 0.0374, 0.0288, 0.1911], ["Sn", "4a", 0.0357, 0.7004, 0.681], ["Sn", "4a", 0.0367, 0.9118, 0.5138], ["Sn", "4a", 0.1404, 0.3064, 0.5912], ["O", "4a", 0.1652, 0.8685, 0.6332], ["F", "4a", 0.1326, 0.7879, 0.7954], ["F", "4a", 0.1481, 0.2373, 0.9662], ["F", "4a", 0.1507, 0.5261, 0.4255], ["F", "4a", 0.153, 0.7205, 0.2978], ["F", "4a", 0.1988, 0.1209, 0.6194], ["F", "4a", 0.2284, 0.7641, 0.9644]], "relaxed_in": "r²SCAN", "starting_structure": "a calculated one from the Materials Project"}, "ground_state": {"method": "r²SCAN", "program": "dft", "energy_above_hull_meV_per_atom": 0, "magnetic_order": "none"}, "notes_on_the_results": {"notes": ["The second strongest line, at 360 cm⁻¹, is 90% as strong as the strongest, so a small error could make them change places.", "The Born charges, as means over directions and each element's atoms, are 2.81 for Sn, −2.20 for O and −1.51 for F. A line's dipole needn't follow from the mean Born charges, since their principal values run from 2.27 to 3.56 for Sn, from −3.07 to −0.78 for O and from −3.00 to −0.50 for F."]}, "run_times": {"this_property": ["r²SCAN DFPT Γ-point phonons, permittivity and Born charges with their ground state (44 atoms, 16 k-points, further k-points of its own for the field's response): 4.4 min on 16 vCPUs (AMD EPYC)."]}}